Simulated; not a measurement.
{"formula": "BaBeF4", "space_group": "Pnma", "property": "electronic permittivity and Born charges", "method": {"name": "HSE06 perturbation theory, with the ions held, on the structure from r²SCAN", "program": "dft", "known_error": "In our tests of HSE06 on 19 crystals without moments, the electronic permittivity was typically 2% from the measured one, and at worst 35% too low."}, "notes": ["The indices and the reflectance, at normal incidence, hold well below the gap and above the vibrations, and the polarisability is by Clausius and Mossotti's relation. A single permittivity is a mean over directions, and the single index and the reflectance follow from the mean electronic permittivity. The principal indices are listed lowest first, and the birefringence is their spread.", "Tensors have x along a and y in the plane of a and b, and a Born tensor is that of the atom at its site's listed position, with a row for each direction of the field. An element's sites are numbered in the structure's order.", "The structure's stability wasn't tested in HSE06.", "The remaining notes are on the crystal's structure and ground state.", "The gap of a halide in r²SCAN is typically 25 to 35% too narrow, by our tests."], "values": {"electronic_permittivity": 2.15, "refractive_index": 1.47, "principal_refractive_indices": [1.459, 1.471, 1.473], "birefringence": 0.014, "reflectance_below_the_gap": 0.036, "electronic_polarisability_Å3_per_formula_unit": 5.45, "electronic_permittivity_tensor": [[2.17, 0, 0], [0, 2.13, 0], [0, 0, 2.16]], "born_charges_e": [{"site": "Ba", "mean": 2.63, "tensor": [[2.69, 0, 0.03], [0, 2.48, 0], [0.02, 0, 2.72]]}, {"site": "Be", "mean": 1.81, "tensor": [[1.88, 0, 0], [0, 1.78, 0], [-0.02, 0, 1.75]]}, {"site": "F1", "mean": -1.09, "tensor": [[-0.97, 0, 0.22], [0, -0.98, 0], [0.21, 0, -1.33]]}, {"site": "F2", "mean": -1.09, "tensor": [[-1.35, 0, 0.28], [0, -0.92, 0], [0.27, 0, -1.01]]}, {"site": "F3", "mean": -1.12, "tensor": [[-1.12, 0, 0], [-0.01, -1.18, 0.06], [0.01, 0.07, -1.06]]}]}, "measured": ["Measured on BeBaF4 (phase not stated): refractive index 1.461 (at 589 nm, greatest principal value).", "Measured on BeBaF4 (phase not stated): refractive index 1.456 (at 589 nm, middle principal value).", "Measured on BeBaF4 (phase not stated): refractive index 1.447 (at 589 nm, least principal value)."], "structure": {"cell": {"a": 8.874, "b": 5.261, "c": 7.042}, "sites": [["Ba", "4c", 0.1874, 0.25, 0.1544], ["Be", "4c", 0.0539, 0.25, 0.6937], ["F", "4c", 0.1738, 0.25, 0.5361], ["F", "4c", 0.389, 0.25, 0.8715], ["F", "8d", 0.08, 0.0121, 0.8211]], "relaxed_in": "r²SCAN", "starting_structure": "a measured one from the Crystallography Open Database"}, "ground_state": {"method": "r²SCAN", "program": "dft", "energy_above_hull_meV_per_atom": 0, "magnetic_order": "none"}, "run_times": {"this_property": ["HSE06 single point (24 atoms, 12 k-points): 15 s on 16 vCPUs (AMD EPYC).", "HSE06 DFPT permittivity and Born charges with their ground state (24 atoms, 12 k-points, further k-points of its own for the field's response): 59 s on 16 vCPUs (AMD EPYC).", "Together these used 20 vCPU-minutes."]}}